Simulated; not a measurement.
{"formula": "GdFe2", "space_group": "Fd-3m", "property": "relaxed structure and ground state", "method": {"name": "LDA", "program": "dft", "in_general": "The crystal is relaxed with density functional theory in a plane-wave PAW code, using LDA, the local density approximation, with spin. DFT starts from a learned potential's guess (PET-MAD or PET-OMat) where that lies near the starting structure, and from the starting structure too where the guess goes far. A few collinear magnetic orders are tried wherever a moment survives, and the relaxation keeps the starting symmetry unless such an order lowers it. All this is at 0 K, for perfectly ordered crystals, without zero-point energy, spin–orbit coupling, a Hubbard U or long-range dispersion forces.", "caveats": ["Its PAW files were made for PBE, and in tests two programs' LDA formation energies typically differed by 0.01 eV per atom, and by 0.02 in oxides."]}, "values": {"volume_Å3_per_atom": 14.33, "density_g_per_cm3": 10.39, "formation_energy_eV_per_atom": -0.028, "band_gap_eV": 0.0, "magnetic_order": "ferrimagnetic", "net_spin_moment_μB_per_formula_unit": 4.33, "largest_atomic_spin_moment_μB": 7.09}, "structure": {"origin_choice": 2, "cell": {"a": 7.006}, "sites": [["Gd", "8a", 0.125, 0.125, 0.125], ["Fe", "16d", 0.5, 0.5, 0.5]], "relaxed_in": "LDA", "starting_structure": "a calculated one from the Materials Project", "before_relaxation": {"space_group": "Fd-3m", "origin_choice": 2, "cell": {"a": 7.38}, "sites": [["Gd", "8a", 0.125, 0.125, 0.125], ["Fe", "16d", 0.5, 0.5, 0.5]]}}, "notes_on_the_results": {"notes": ["Relaxed GdFe₂: space group Fd-3m, 6 atoms in the primitive cell, 14.33 Å³ per atom, 10.39 g/cm³", "Neighbours: Gd has 12 Fe at 2.90 Å and 4 Gd at 3.03 Å. Fe has 6 Fe at 2.48 Å and 6 Gd at 2.90 Å [icosahedron].", "Formation energy: −0.028 eV per atom, from hcp Gd (space group P6_3/mmc, antiferromagnetic in LDA, unlike the real metal) and hcp Fe (space group P6_3/mmc; LDA puts this form 160 meV per atom lower than bcc Fe).", "Magnetism: ferrimagnetic, with a net moment of 4.33 μB per formula unit (μ₀M = 1.174 T). Spins are parallel out to 2.48 Å, and opposed in all of the Fe–Gd pairs at 2.90 Å and in none of the Gd–Gd pairs at 3.03 Å. The moments within atomic spheres, whose radii are about 0.4 of each atom's shortest bond and so grow with it, are Gd 7.09, Fe −1.53 μB.", "This is the lowest state found from 17 collinear starts. On the structure relaxed from parallel spins, rougher runs with fewer k-points give the states these energies in meV per Gd or Fe atom, by the share of pairs that are opposed: this order (none of Fe–Fe at 2.48 Å, none of Gd–Gd at 3.03 Å and all of Fe–Gd at 2.90 Å), −70; none of Fe–Fe at 2.48 Å, all of Gd–Gd at 3.03 Å and half of Fe–Gd at 2.90 Å, −32; 1/4 of Fe–Fe at 2.48 Å, 3/4 of Gd–Gd at 3.03 Å and 5/8 of Fe–Gd at 2.90 Å, −3.6; parallel, 0. With the full k-points, and relaxed only where that promised a gain, this state lies 72 meV per Gd or Fe atom below parallel spins. Relaxing this order promised next to no gain, so its structure is the one to which the parallel start relaxed. The list leaves out further states, from +18.7 up.", "Band gap (LDA): none, so it is a metal. The density of states at the Fermi level, averaged over about 0.1 eV, is 0.81 per eV per atom. Its spin polarisation is 1%, in favour of the minority spin."]}, "run_times": {"this_calculation": ["LDA single point, 15 runs (spin-polarised): from 4 s (6 atoms, 7×7×7 k-mesh, light settings) to 25 s (12 atoms, 216 k-points, light settings) on 4 vCPUs (AMD EPYC), summing to 2.5 min.", "LDA single point (12 atoms, 490 k-points, spin-polarised): 41 s on 16 vCPUs (AMD EPYC).", "LDA relaxation (6 atoms, 432 k-points, spin-polarised, 5 steps): 14 s on 4 vCPUs (AMD EPYC).", "LDA relaxation (12 atoms, 216 k-points, spin-polarised, 6 steps): 18 s on 16 vCPUs (AMD EPYC).", "LDA single point, 7 runs (spin-polarised, light settings): from 11 s (6 atoms, 7×7×7 k-mesh) to 1.8 min (12 atoms, 216 k-points) on 4 vCPUs (AMD EPYC), summing to 6.7 min.", "LDA single point, 2 runs (12 atoms, 216 k-points, spin-polarised, light settings): 1.7 to 2.1 min each on 16 vCPUs.", "LDA single point with band energies (6 atoms, 1,024 k-points, bands at 96 k-points, spin-polarised): 9 s on 4 vCPUs (AMD EPYC).", "Together these used 1.9 vCPU-hours."]}}